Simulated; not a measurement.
{"formula": "Cs3Hg2Cl2F5", "space_group": "I4/mmm", "property": "orbital make-up of the electronic states", "method": {"name": "r²SCAN+rVV10, with Löwdin's projections of the states", "program": "our DFT code", "known_error": "In our tests on 61 crystals, our DFT code and VASP agreed within 0.05 eV on a centre and 1 point on a share nine times in ten, but another choice of orbitals often changes a share by 10 to 60% of itself, and typically moves a centre by 0.1 eV, or by 0.3 for an early metal's d and 0.7 for a metal's p."}, "notes": ["Our DFT code projects the states on free atoms' orbitals, made orthogonal by Löwdin's method, and our own script averages over energy, so counts and shares are approximate.", "A shell's centre is the mean energy of the middle 80% of its filled states, over all its element's atoms, and its marks are the means around their 10% and 90% points. Its count includes its share of the bonds, so a formally empty shell has one too.", "What a shell has below the lowest energy that is counted, as in the 2s bands of N, O and F, is left out, so its count can be short.", "Energies are from the valence-band top, and states are counted down to −12 eV, or −17 for Cs 5p and Hg 5d. A shell may have gaps between its marks, so its centre is a mean and needn't be a level. Weight in a distant band can pull a mark far out, and the centre too.", "The shares of the highest filled and the lowest empty state are means over any states that are degenerate with them. Those within 0.3 eV can differ, since a flatter band nearby can outweigh that state.", "The empty d shell of Cs isn't projected on, so the other atoms' shares take in part of that weight.", "These states are calculated without spin–orbit coupling, which would split Cs 5p and Hg 5d.", "The remaining notes are on the crystal's structure and ground state.", "The gap of a halide in r²SCAN+rVV10 is typically 25 to 35% too narrow, by our tests."], "caution": "Some of these results are doubtful; see the notes after them.", "values": {"filled_shells": {"Cs 5p": {"electrons_per_atom": 6.0, "centre_eV": -6.08, "lower_mark_eV": -6.5, "upper_mark_eV": -4.7}, "Hg 5d": {"electrons_per_atom": 9.9, "centre_eV": -4.61, "lower_mark_eV": -5.8, "upper_mark_eV": -1.9}, "Cl 3p": {"electrons_per_atom": 5.7, "centre_eV": -1.61, "lower_mark_eV": -4.0, "upper_mark_eV": -0.9}, "F 2p": {"electrons_per_atom": 5.8, "centre_eV": -2.39, "lower_mark_eV": -5.1, "upper_mark_eV": -1.4}}, "shares_within_0.3_eV_of_the_valence_band_top_percent": {"F 2p": 47, "Hg 5d": 29, "Cl 3p": 22, "the rest": 2}, "shares_within_0.3_eV_of_the_conduction_band_bottom_percent": {"Cl 3p": 16, "F 2p": 2, "Hg 5d": 1, "the rest": 81}, "shares_of_the_highest_filled_state_percent": {"F 2p": 44, "Hg 5d": 29, "Cl 3p": 26, "the rest": 1}, "shares_of_the_lowest_empty_state_percent": {"Cl 3p": 15, "Hg 5d": 1, "the rest": 83}}, "structure": {"cell": {"a": 4.745, "c": 24.564}, "sites": [["Cs", "2a", 0, 0, 0], ["Cs", "4e", 0, 0, 0.1648], ["Hg", "4e", 0, 0, 0.4094], ["Cl", "4e", 0, 0, 0.3069], ["F", "2b", 0, 0, 0.5], ["F", "8g", 0, 0.5, 0.0851]], "relaxed_in": "r²SCAN+rVV10", "starting_structure": "a calculated one from the Alexandria database"}, "ground_state": {"method": "r²SCAN+rVV10", "program": "our DFT code", "energy_above_hull_meV_per_atom": 4, "magnetic_order": "none"}, "notes_on_the_results": {"notes": ["The highest energy at which Cs 5p holds most of the states is −5.65 eV, with no empty range between that and the next filled states.", "The rest of the states lies in shells that aren't named, such as most elements' outer s, or in no orbital, as between the atoms. At the conduction-band bottom it is so large that the named shells are a poor description. Most metals' empty p shells aren't projected on, so their neighbours' counts and shares take in part of that weight."]}, "run_times": {"this_property": ["Our DFT code, r²SCAN+rVV10 single point with density of states (12 atoms, 6×6×6 k-mesh, 12×12×12 k-mesh for the density of states): 32 s on 16 vCPUs (Intel Xeon)."]}}